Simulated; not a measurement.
{"formula": "Ca2P2Se6", "space_group": "P2_1/c", "property": "Seebeck coefficient against doping and temperature", "of": {"carriers": "holes"}, "method": {"name": "Boltzmann equation at a constant relaxation time, on r²SCAN's bands with spin–orbit coupling", "program": "The DFT code and BoltzTraP2 26.3.1", "known_error": "In our only tests with gaps over 1 eV in r²SCAN, on three oxides and TiCoSb, whose gaps reach 2.2 eV, it fell short of all 14 measured coefficients, typically by a third. Our checks add no k-points between the lines that a note describes, so a value can occasionally be off by several times what they show, above all where many bands cross near an edge, as in a supercell."}, "notes": ["Each mass is that of one parabolic band with as many holes and the same conductivity or Seebeck coefficient.", "The values without an axis are for grains of all orientations side by side. In so low a symmetry the axes are the conductivity's principal ones, which are found anew at each doping and temperature.", "While one sign of carrier conducts, the coefficient depends on how the relaxation time changes with energy, and not on its length. The second set of values has scattering in proportion to the density of states, which in doped crystals missed measurements by more, nearly always falling short, and sometimes had the wrong sign.", "The highest power factor is sought among the dopings of 10¹⁷ to 10²¹ per cm³ that give the coefficient the carriers' own sign, and leave the Fermi level within 0.5 eV of the gap.", "Doping only moves the Fermi level in the static crystal's bands, which is crude at 10²¹ per cm³. Phonon drag and polarons are left out, and whether the crystal can be so doped or so heated isn't calculated.", "The remaining notes are on the crystal's structure and ground state.", "The gap in r²SCAN is typically 20 to 30% too narrow, by our tests."], "caution": "The crystal's structure or ground state is in some doubt; see the notes after the results.", "values": {"net_doping_per_cm3": [1e+18, 1e+19, 1e+20, 1e+21], "seebeck_coefficient_microvolt_per_K": {"300 K": [681, 483, 288, 111], "600 K": [749, 551, 353, 156], "900 K": [779, 580, 382, 183]}, "seebeck_coefficient_with_scattering_by_density_of_states_microvolt_per_K": {"300 K": [606, 408, 219, 78], "600 K": [709, 511, 315, 131], "900 K": [754, 555, 358, 164]}, "seebeck_coefficient_by_axis_microvolt_per_K": {"best conducting": {"300 K": [683, 485, 290, 119], "600 K": [753, 554, 356, 159], "900 K": [779, 581, 382, 182]}, "second": {"300 K": [680, 482, 286, 103], "600 K": [745, 546, 348, 152], "900 K": [776, 578, 380, 181]}, "third": {"300 K": [679, 481, 285, 101], "600 K": [745, 546, 348, 153], "900 K": [782, 584, 386, 190]}}, "conductivity_over_relaxation_time_1e18_per_ohm_m_s": {"300 K": [0.013, 0.13, 1.3, 10], "600 K": [0.0089, 0.089, 0.87, 7.6], "900 K": [0.0067, 0.067, 0.66, 5.9]}, "conductivity_over_relaxation_time_by_axis_1e18_per_ohm_m_s": {"best conducting": {"300 K": [0.021, 0.21, 2.0, 16], "600 K": [0.015, 0.15, 1.4, 13], "900 K": [0.011, 0.11, 1.1, 9.9]}, "second": {"300 K": [0.011, 0.11, 1.1, 8.5], "600 K": [0.0074, 0.074, 0.73, 6.2], "900 K": [0.0055, 0.055, 0.54, 4.8]}, "third": {"300 K": [0.007, 0.07, 0.68, 5.3], "600 K": [0.0046, 0.046, 0.45, 3.8], "900 K": [0.0035, 0.034, 0.34, 3.0]}}, "fermi_level_below_the_valence_band_top_eV": {"300 K": [-0.14, -0.08, -0.02, 0.06], "600 K": [-0.34, -0.23, -0.11, 0.03], "900 K": [-0.57, -0.39, -0.21, -0.01]}, "conductivity_mass_in_electron_masses": {"300 K": [2.2, 2.2, 2.2, 2.8], "600 K": [3.2, 3.2, 3.2, 3.7], "900 K": [4.2, 4.2, 4.3, 4.8]}, "seebeck_mass_in_electron_masses": {"300 K": [4.3, 4.3, 4.3, 4.1], "600 K": [3.6, 3.6, 3.6, 3.2], "900 K": [3.0, 3.0, 3.0, 2.8]}, "highest_power_factor_over_relaxation_time_1e10_W_per_m_K2_s": {"300 K": 14, "600 K": 19, "900 K": 20}, "doping_at_that_power_factor_per_cm3": {"300 K": 4e+20, "600 K": 7e+20, "900 K": 9e+20}, "seebeck_coefficient_at_that_power_factor_microvolt_per_K": {"300 K": 172, "600 K": 189, "900 K": 196}, "gap_of_these_bands_eV": 2.58}, "structure": {"cell": {"a": 6.897, "b": 7.575, "c": 11.697, "beta": 124.04}, "sites": [["Ca", "4e", 0.2145, 0.1154, 0.2529], ["P", "4e", 0.1289, 0.6064, 0.0636], ["Se", "4e", 0.0947, 0.1898, 0.9352], ["Se", "4e", 0.2737, 0.7011, 0.9493], ["Se", "4e", 0.3877, 0.0127, 0.7631]], "relaxed_in": "r²SCAN", "starting_structure": "a measured one from the Crystallography Open Database"}, "ground_state": {"method": "r²SCAN", "program": "dft", "energy_above_hull_meV_per_atom": 0, "magnetic_order": "none"}, "notes_on_the_results": {"notes": ["The bands have a gap of 2.58 eV, against a gap of 2.61 eV without spin–orbit coupling.", "Within 0.3 eV of their top, the valence bands have maxima at a point near k = (0.3, 0, −0.15) (2 valleys), at the zone-boundary point k = (0.5, 0, 0) (one valley, 0.02 eV lower), at a point near k = (0.23, 0, 0.12) (2 valleys, 0.10 eV lower) and at the zone-boundary point k = (0.5, 0, 0) (one valley, 0.26 eV lower). Here k is in the reciprocal axes of the conventional cell. Valleys with a barrier of under 15 meV between them count as one. Where two bands cross, the interpolation can make the crossing look like a valley.", "The sums count the calculated bands' states within 1.2 eV of the band edges, with BoltzTraP2's limit on the Fermi function's argument (fd._FD_XMAX) set to 60. For the second set, our script finds the mean squared velocity at each energy in bins of 0.005 meV, on up to eight randomly shifted k-meshes.", "BoltzTraP2 interpolated the bands from 459 k-points that symmetry leaves distinct, and misses further points near the edges by about 1 meV. The crystal's lattice planes lie up to 9.7 Å apart, so each k-point near a band edge was put on a line of 12 across the zone, at right angles to those planes. As a check, the sums were repeated with lines of half as many, and with a Fourier series that is smoother from one line to the next, each time with other random shifts. That changes the given tables of Seebeck coefficients and conductivities by 3% or less, with a coefficient's size taken as at least 86 μV/K and at most 500.", "The remaining notes are on the crystal's structure and ground state.", "Learned potentials relaxed some other structures of this formula and put them higher, and DFT didn't calculate them, so one may still be lower."]}, "run_times": {"this_property": ["r²SCAN+SOC single point with band energies, 4 runs (20 atoms, 24 k-points): from 20 s (bands at 5 k-points) to 2.0 min (bands at 100 k-points) on 16 vCPUs (AMD EPYC), summing to 4.9 min.", "r²SCAN+SOC single point with band energies, 2 runs (20 atoms, 24 k-points, bands at 132 k-points): 3.2 to 7.8 min each on 16 vCPUs (Intel Xeon).", "BoltzTraP2, band interpolation and Boltzmann transport, 3 runs (20 atoms, 22 bands): from 18 s to 24 s (both of those: 459 irreducible k-points) on 4 vCPUs (AMD EPYC), summing to 63 s.", "BoltzTraP2, band interpolation and search for valleys (20 atoms, 22 bands, 201 irreducible k-points): 2 s on 4 vCPUs (AMD EPYC).", "Together these used 4.3 vCPU-hours."]}}